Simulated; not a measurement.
{"material": "amorphous SiO₂/largely crystalline HfO₂ with an oxide layer of 50% Ce and 50% Zr", "family": "dipole layers between amorphous silica and largely crystalline hafnia", "design": {"dopant": "Ce", "codopant": "Zr", "share": 50}, "added_cations_1e14_per_cm2": {"Ce": 3.63, "Zr": 3.63}, "method": "Learned potentials made this structure. NEP89 quenched the two films, and PET-MAD relaxed them, and then, with every mass set to 25 u, melted the middle of the stack at 5000 K, held it at 3200 K for 4.5 ps, cooled it to 1400 K in 9 ps and then to 100 K, and relaxed it. r²SCAN at 500 eV (PAW, Γ point, dipole correction) then relaxed it for up to 12 steps, towards 0.12 eV/Å. Atoms tagged 0 stayed where the potentials put them, and those tagged 2 moved as one body. The undoped stacks' and crystalline oxides' values were calculated beforehand in the DFT code, with the same PAW files. A threshold shift is the vacuum step of a blank, which is the same stack with a layer of HfO₂, less this stack's.", "check_against_measurements": "This method missed its check: for six elements, differences between mean shifts were 0.32 V off, where 0.25 was allowed and predicting no change gives 0.44. That supports a large change's direction, and not its size. The other quantities are unchecked. No measured shift was compared for Ce. No measured shift was compared for Zr.", "limits": "There is no silicon channel, gate metal or fixed charge, and the layer was put at the interface by hand. The potentials have no explicit long-range electrostatics. PET-MAD's energies favour large dipoles more than r²SCAN's do, so it probably exaggerates differences between layers. The slab's free faces can set its gap. The melt's height is fixed by an assumed volume for each oxide, which the added thickness mostly repeats.", "note": "This is one small glass. Its step scatters from glass to glass by 0.6 to 1.2 V, depending on the layer, so only the mean of many is a prediction. A state's shares are as the DFT code divides it among the atoms, and another division would give other shares.", "zero_of_the_shifts": "The blank only adds HfO₂ to HfO₂, which should shift nothing, yet its vacuum step lies 0.26 ± 0.05 V from that of the stack with no layer, for an unknown cause. So the zero of these shifts is unsure by about that much, and those from the blank were mostly more negative than the measured ones.", "threshold_shift_of_all_cells_V": {"mean": -0.404, "standard_error": 0.06, "cells": 124, "mean_from_the_stack_with_no_layer": -0.144}, "r2SCAN": {"vacuum_step_hafnia_less_silica_eV": 0.299, "slab_gap_eV": 0.867, "highest_filled_state_shares": {"Si": 0.0, "O": 0.95, "Hf": 0.05, "Ce": 0.0, "Zr": 0.0}, "lowest_empty_state_shares": {"Si": 0.0, "O": 0.04, "Hf": 0.0, "Ce": 0.96, "Zr": 0.0}, "threshold_shift_V": -0.695, "largest_force_left_eV_per_angstrom": 0.078, "dopants": {"Ce": {"effective_coordination_number": 4.87, "oxygen_bond_angstrom": 2.223, "share_of_its_oxygens_on_Si": 0.33, "share_of_its_oxygens_on_Hf": 0.44}, "Zr": {"effective_coordination_number": 5.36, "oxygen_bond_angstrom": 2.079, "share_of_its_oxygens_on_Si": 0.38, "share_of_its_oxygens_on_Hf": 0.48}}, "Si_O_Si_bridges": 40, "oxygens_on_one_Si": 16, "O_O_bonds": 0}, "structure_from_the_learned_potentials": {"cell_angstrom": [10.5, 10.5, 30.0], "elements": "Si O O Si Si Si Si O O Si Si O Si O O O O O O Si O O Si O O O O Si O Si O Si O O O O O O Si O O O Si O Si O Si Si O Si O Si Si O O Si O O O O O O O Si O Si O O O O O O O O O O Hf O O O O O O Hf Hf O Hf Hf Hf Hf O Hf O O Hf Hf Hf O O O O O O Hf Hf O O O O O O O Hf O O Hf O O O O O Hf O Hf O O O O O O O Hf O Hf O Hf Hf O O O Hf O Hf Hf O O O O O O O Ce Zr O O Ce O O Ce Zr Zr O O O O O Ce Zr", "tags": "111001111100101010001101100110101000101010111000011100101001101101110101111211211211111112111211211121221121112122111221211122121221121121112211111111111111111111111111", "positions_angstrom": [[6.401, 9.833, 16.787], [4.178, 5.068, 10.091], [0.831, 1.821, 10.981], [3.596, 3.694, 6.468], [5.059, 10.08, 8.287], [6.974, 2.198, 16.688], [1.387, 5.69, 12.504], [3.652, 9.165, 12.354], [6.114, 8.654, 13.768], [10.227, 0.578, 10.95], [6.963, 6.134, 8.055], [6.933, 4.547, 8.345], [7.182, 9.379, 12.845], [4.485, 0.013, 5.077], [2.97, 5.968, 12.203], [4.47, 0.942, 7.591], [2.646, 1.322, 12.735], [0.477, 1.61, 7.734], [4.698, 9.013, 7.14], [1.615, 8.083, 6.926], [0.502, 6.957, 12.184], [10.335, 5.834, 9.199], [4.222, 6.594, 6.42], [6.801, 0.449, 12.778], [7.335, 3.025, 12.6], [10.227, 4.294, 7.077], [6.672, 10.283, 8.454], [3.456, 9.219, 10.746], [5.234, 6.975, 11.492], [5.058, 1.201, 6.074], [6.011, 0.898, 16.523], [3.952, 9.093, 5.676], [9.951, 10.482, 9.503], [4.401, 7.62, 5.14], [2.312, 8.982, 5.717], [0.42, 6.954, 6.854], [8.835, 1.258, 11.384], [8.428, 6.353, 7.352], [4.459, 3.533, 9.583], [5.656, 6.439, 7.163], [0.218, 9.863, 11.846], [4.059, 3.789, 8.015], [2.446, 1.454, 11.132], [3.474, 2.49, 10.388], [7.529, 3.383, 9.289], [4.502, 2.638, 5.623], [7.608, 0.792, 7.555], [0.862, 3.185, 7.552], [8.03, 2.126, 8.426], [6.847, 7.072, 11.1], [8.651, 9.294, 13.5], [0.096, 4.402, 9.958], [9.959, 5.845, 7.593], [2.048, 3.235, 6.451], [8.449, 1.598, 17.147], [10.395, 0.1, 7.988], [6.948, 6.881, 9.497], [1.39, 3.783, 8.978], [3.802, 5.15, 5.819], [4.698, 9.599, 9.771], [2.488, 10.482, 10.408], [8.996, 0.065, 7.126], [9.022, 3.795, 9.992], [3.835, 6.397, 10.886], [0.916, 9.347, 7.727], [7.973, 1.573, 12.714], [6.015, 3.047, 9.958], [7.549, 6.023, 12.104], [6.688, 1.162, 6.239], [0.735, 4.52, 11.502], [2.917, 7.122, 7.335], [6.208, 5.818, 18.658], [3.795, 2.448, 20.922], [1.302, 3.849, 20.349], [5.836, 1.425, 19.868], [6.703, 0.335, 24.923], [0.552, 7.938, 18.359], [3.235, 0.665, 15.664], [8.633, 6.112, 23.283], [8.768, 5.434, 20.522], [3.146, 8.332, 14.974], [9.897, 4.071, 22.541], [1.54, 6.495, 17.087], [7.821, 4.258, 19.44], [2.6, 4.995, 15.942], [1.911, 9.204, 17.534], [2.861, 10.199, 14.041], [4.966, 6.504, 20.308], [0.142, 2.53, 21.516], [5.231, 5.912, 23.792], [9.097, 7.834, 21.089], [5.589, 2.339, 21.918], [6.798, 9.688, 18.389], [3.544, 9.503, 23.751], [5.459, 10.036, 20.082], [10.275, 6.023, 21.819], [7.57, 7.69, 22.576], [3.753, 4.794, 20.042], [4.147, 9.424, 18.688], [6.148, 3.817, 20.471], [6.615, 4.913, 24.766], [6.406, 3.105, 17.946], [0.335, 7.613, 23.047], [5.463, 9.954, 23.732], [2.316, 10.425, 19.268], [6.506, 8.283, 20.555], [7.377, 2.778, 22.833], [6.134, 6.215, 21.99], [0.707, 6.423, 19.76], [3.628, 10.285, 20.945], [1.955, 2.575, 22.667], [0.945, 9.01, 20.005], [2.707, 0.647, 22.495], [6.029, 7.982, 23.903], [4.059, 4.016, 17.261], [8.241, 8.526, 19.309], [3.73, 7.463, 21.513], [6.348, 0.367, 22.115], [4.589, 4.199, 22.769], [9.642, 9.566, 17.917], [3.477, 6.643, 24.294], [2.847, 4.107, 21.863], [5.318, 5.136, 13.826], [3.569, 8.098, 17.131], [8.512, 9.369, 23.194], [9.856, 0.903, 22.638], [9.147, 7.182, 18.118], [8.868, 2.499, 24.872], [8.89, 10.232, 20.249], [1.804, 5.738, 22.26], [4.424, 1.389, 23.319], [2.016, 5.225, 18.964], [7.213, 6.04, 15.419], [8.145, 1.028, 23.753], [3.487, 6.837, 18.727], [10.185, 9.483, 21.894], [8.269, 4.154, 23.968], [9.164, 2.659, 19.948], [1.161, 0.921, 20.722], [0.905, 1.106, 18.1], [2.427, 7.77, 23.05], [1.422, 9.702, 22.799], [4.649, 2.988, 19.118], [2.248, 2.012, 16.732], [3.362, 1.583, 18.41], [7.291, 8.599, 11.419], [3.064, 7.683, 10.25], [0.472, 1.727, 15.64], [5.347, 8.701, 16.428], [9.036, 1.497, 13.962], [9.994, 7.735, 15.203], [4.736, 7.155, 14.015], [10.425, 8.488, 13.246], [1.41, 5.301, 14.09], [4.28, 6.23, 16.111], [0.39, 2.959, 13.975], [9.298, 4.424, 14.39], [0.951, 9.84, 14.358], [9.595, 10.359, 15.664], [9.567, 1.008, 18.81], [7.263, 4.682, 13.664], [6.786, 3.314, 15.524], [2.431, 3.232, 15.057], [1.495, 4.0, 17.378], [8.307, 4.694, 17.458], [7.734, 9.56, 15.94], [9.36, 5.961, 16.134], [6.048, 5.014, 16.794]]}, "structure_after_r2SCAN": {"cell_angstrom": [10.5, 10.5, 30.0], "elements": "Si O O Si Si Si Si O O Si Si O Si O O O O O O Si O O Si O O O O Si O Si O Si O O O O O O Si O O O Si O Si O Si Si O Si O Si Si O O Si O O O O O O O Si O Si O O O O O O O O O O Hf O O O O O O Hf Hf O Hf Hf Hf Hf O Hf O O Hf Hf Hf O O O O O O Hf Hf O O O O O O O Hf O O Hf O O O O O Hf O Hf O O O O O O O Hf O Hf O Hf Hf O O O Hf O Hf Hf O O O O O O O Ce Zr O O Ce O O Ce Zr Zr O O O O O Ce Zr", "tags": "111001111100101010001101100110101000101010111000011100101001101101110101111211211211111112111211211121221121112122111221211122121221121121112211111111111111111111111111", "positions_angstrom": [[6.098, 10.053, 16.647], [4.157, 5.132, 10.07], [0.76, 1.932, 10.872], [3.596, 3.694, 6.468], [5.059, 10.08, 8.287], [6.676, 2.396, 16.587], [1.254, 5.871, 12.412], [3.46, 9.243, 12.313], [5.957, 8.808, 13.625], [10.163, 0.687, 10.912], [6.963, 6.134, 8.055], [6.933, 4.547, 8.345], [7.038, 9.522, 12.707], [4.485, 0.013, 5.077], [2.842, 6.092, 12.11], [4.47, 0.942, 7.591], [2.522, 1.436, 12.659], [0.477, 1.61, 7.734], [4.698, 9.013, 7.14], [1.615, 8.083, 6.926], [0.38, 7.139, 12.051], [10.34, 5.844, 9.187], [4.222, 6.594, 6.42], [6.642, 0.587, 12.571], [7.208, 3.18, 12.482], [10.227, 4.294, 7.077], [6.672, 10.283, 8.454], [3.351, 9.294, 10.696], [5.12, 7.115, 11.41], [5.058, 1.201, 6.074], [5.694, 1.116, 16.385], [3.952, 9.093, 5.676], [9.92, 10.501, 9.499], [4.401, 7.62, 5.14], [2.312, 8.982, 5.717], [0.42, 6.954, 6.854], [8.777, 1.398, 11.327], [8.428, 6.353, 7.352], [4.445, 3.585, 9.584], [5.656, 6.439, 7.163], [0.178, 10.033, 11.872], [4.059, 3.789, 8.015], [2.37, 1.545, 11.056], [3.441, 2.565, 10.379], [7.514, 3.382, 9.287], [4.502, 2.638, 5.623], [7.608, 0.792, 7.555], [0.862, 3.185, 7.552], [8.03, 2.126, 8.426], [6.738, 7.178, 11.051], [8.502, 9.466, 13.384], [0.072, 4.407, 9.933], [9.959, 5.845, 7.593], [2.048, 3.235, 6.451], [8.141, 1.798, 17.05], [10.395, 0.1, 7.988], [6.909, 6.907, 9.472], [1.39, 3.783, 8.978], [3.802, 5.15, 5.819], [4.646, 9.646, 9.771], [2.418, 10.58, 10.319], [8.996, 0.065, 7.126], [9.002, 3.818, 9.98], [3.746, 6.486, 10.806], [0.916, 9.347, 7.727], [7.812, 1.71, 12.593], [5.992, 3.069, 9.948], [7.416, 6.153, 12.09], [6.688, 1.162, 6.239], [0.646, 4.615, 11.492], [2.917, 7.122, 7.335], [5.862, 6.034, 18.512], [3.452, 2.68, 20.81], [0.944, 4.08, 20.241], [5.498, 1.652, 19.743], [6.36, 0.558, 24.804], [0.231, 8.16, 18.248], [2.924, 0.866, 15.59], [8.29, 6.335, 23.164], [8.425, 5.642, 20.396], [2.86, 8.48, 14.853], [9.554, 4.294, 22.422], [1.194, 6.681, 16.978], [7.497, 4.43, 19.35], [2.298, 5.22, 15.862], [1.595, 9.395, 17.419], [2.614, 10.367, 13.983], [4.649, 6.706, 20.206], [-0.193, 2.75, 21.425], [4.887, 6.135, 23.673], [8.752, 8.044, 20.972], [5.243, 2.576, 21.817], [6.476, 9.893, 18.248], [3.2, 9.726, 23.632], [5.126, 10.274, 19.963], [9.93, 6.24, 21.705], [7.226, 7.913, 22.457], [3.407, 5.018, 19.929], [3.83, 9.659, 18.55], [5.794, 4.059, 20.348], [6.272, 5.136, 24.647], [6.074, 3.303, 17.826], [-0.008, 7.836, 22.927], [5.12, 10.177, 23.613], [1.991, 10.64, 19.147], [6.153, 8.494, 20.418], [7.034, 3.001, 22.714], [5.804, 6.428, 21.871], [0.373, 6.662, 19.647], [3.292, 10.517, 20.816], [1.612, 2.798, 22.548], [0.582, 9.254, 19.873], [2.364, 0.87, 22.376], [5.685, 8.206, 23.784], [3.746, 4.208, 17.126], [7.895, 8.735, 19.209], [3.393, 7.671, 21.382], [6.005, 0.59, 21.996], [4.246, 4.422, 22.65], [9.302, 9.773, 17.788], [3.133, 6.866, 24.175], [2.505, 4.334, 21.755], [5.09, 5.312, 13.698], [3.269, 8.319, 17.03], [8.168, 9.592, 23.075], [9.512, 1.126, 22.519], [8.811, 7.402, 18.004], [8.524, 2.722, 24.753], [8.534, 10.441, 20.135], [1.46, 5.961, 22.141], [4.08, 1.612, 23.2], [1.667, 5.442, 18.875], [6.916, 6.24, 15.316], [7.802, 1.251, 23.634], [3.152, 7.056, 18.6], [9.839, 9.696, 21.801], [7.926, 4.378, 23.848], [8.822, 2.854, 19.832], [0.82, 1.163, 20.575], [0.572, 1.28, 17.941], [2.083, 7.994, 22.931], [1.078, 9.925, 22.68], [4.307, 3.211, 19.012], [1.935, 2.234, 16.64], [3.016, 1.808, 18.32], [7.191, 8.712, 11.305], [2.964, 7.767, 10.158], [0.159, 1.974, 15.546], [5.038, 8.926, 16.263], [8.796, 1.651, 13.9], [9.766, 7.968, 15.145], [4.535, 7.358, 13.94], [10.266, 8.614, 13.208], [1.21, 5.557, 14.006], [3.99, 6.429, 15.993], [0.116, 3.157, 13.88], [9.086, 4.615, 14.33], [0.705, 10.056, 14.341], [9.346, 10.532, 15.589], [9.256, 1.21, 18.724], [7.013, 4.802, 13.6], [6.529, 3.505, 15.41], [2.101, 3.445, 14.946], [1.192, 4.2, 17.276], [7.974, 4.891, 17.378], [7.431, 9.817, 15.782], [9.014, 6.188, 16.086], [5.723, 5.208, 16.69]]}, "run_times": ["melt and quench of 2 cells with the learned potential PET-MAD, 64 runs (168 atoms): 3,961 to 6,236 s each on 4 vCPUs (AMD EPYC, Intel Xeon).", "r²SCAN relaxation, 126 runs (168 atoms): 419 to 7,261 s each on 16 vCPUs (AMD EPYC, Intel Xeon).", "HSE06 single point, 4 runs (168 atoms): 572 to 2,660 s each on 16 vCPUs (AMD EPYC, Intel Xeon).", "r²SCAN relaxation, with no result as it passed its time limit: 21,604 s on 16 vCPUs (AMD EPYC)."]}